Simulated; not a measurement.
{"formula": "Sr2Ni4Sb3As", "space_group": "P-4m2", "property": "optical response and colour of a metal", "method": {"name": "r²SCAN", "program": "dft", "known_error": "In our tests on 21 metals, its reflectance near 633 nm missed the measured one by 4 percentage points in the median, but by 19 to 28 in copper, TiN and AuAl₂, and in an earlier test by 38 in VN."}, "notes": ["The spectrum is that of independent particles, without local fields or spin–orbit coupling. The free electrons' damping isn't calculated, but taken as 0.1 eV. The transitions between bands are smeared by 0.1 eV, and their lifetimes, which would smooth peaks and dips, are left out.", "A reflectance is a flat surface's at normal incidence, and the colour is that of its mirror reflection in daylight. They and ε are means over polarisations. The film is free-standing and has that mean ε, and the sunlight is AM1.5G. The sphere is far smaller than the wavelength, and a value for a range is a mean over photon energy. The dip is the lowest clear local minimum from 390 to 750 nm, and its place is only rough.", "The lowest plasmon is taken as the first energy at which ε₁ rises through zero with an ε₂ under 2, or under 5 if that zero is sharp. The strongest peak of energy loss can lie far higher. Over 8 eV ε₁ often grazes zero, so the plasmon can be many eV wide, and another zero could have counted. Its energy hasn't been tested against measurement."], "values": {"unscreened_plasma_energy_of_free_electrons_eV": 3.86, "least_unscreened_plasma_energy_over_polarisations_eV": 2.45, "polarisation_of_plasmon_and_onset": "across c", "lowest_plasmon_eV": 14.79, "interband_onset_eV": null, "reflectance_percent": {"450 nm": 30, "550 nm": 38, "633 nm": 49, "650 nm": 50}, "permittivity_at_633_nm": {"ε1": -3.2, "ε2": 8.9}, "dip_in_reflectance": {"wavelength_nm": 440, "reflectance_percent": 30}, "interband_ε2": {"0.5 eV": 67, "0.75 eV": 43, "1 eV": 25, "1.25 eV": 16, "1.5 eV": 12, "2 eV": 8.5, "3 eV": 6.9, "5 eV": 6.9}, "plasmonic_quality_−ε1/ε2_at_633_nm": 0.36, "colour_CIELAB": {"L*": 69, "a*": 8, "b*": 11, "C*": 14}, "sunlight_absorbed_by_an_opaque_piece_percent": 44, "daylight_through_a_10_nm_film_percent": 50, "width_of_hyperbolic_range_eV": 0.0, "absorption_of_a_small_sphere_in_water_um2_per_um3": {"400 to 700 nm": 24, "700 to 1350 nm": 8.5}, "mean_interband_ε2_from_800_to_2500_nm": 29}, "structure": {"cell": {"a": 4.442, "c": 10.065}, "sites": [["Sr", "2g", 0, 0.5, 0.2505], ["Ni", "1a", 0, 0, 0], ["Ni", "1b", 0.5, 0.5, 0], ["Ni", "2g", 0, 0.5, 0.6142], ["Sb", "1c", 0.5, 0.5, 0.5], ["Sb", "2g", 0, 0.5, 0.8719], ["As", "1d", 0, 0, 0.5]], "relaxed_in": "r²SCAN", "starting_structure": "a calculated one from the Alexandria database"}, "ground_state": {"method": "r²SCAN", "program": "dft", "energy_above_hull_meV_per_atom": 32, "magnetic_order": "none"}, "notes_on_the_results": {"notes": ["The free electrons' plasma energy is 3.86 eV (4.4 across c and 2.5 along c). The plasmon is given for light polarised across c, where the crystal conducts best. That polarisation's ε₁ first rises through zero at 2.30 eV, but with an ε₂ of 7.5 that is too damped to count as a plasmon. The lowest zero that is sharp, or has little loss, is the plasmon at 14.79 eV.", "Up to 8 eV, the mean ε₂ of the transitions between bands has local peaks of 11 at 4.2 eV and 8.5 at 6.2 eV. For light polarised across c, the ε₂ of the transitions between bands is already over 1 at 0.3 eV, the lowest energy that is looked at, so no onset is given. A clear window, in which it stays under 1 just above the plasmon, is looked for only where the plasmon lies under 5 eV.", "At 633 nm, depending on the polarisation, it reflects 52% across c and 44% along c, a contrast of 8 points.", "Between 0.5 and 5 eV, a small sphere of it in water absorbs with its most prominent peak at 2.22 eV, where its cross-section for each volume is 31 μm² per μm³ and ε is −0.97 + 5.5i. By 5 eV that cross-section has risen further, to 65. The sphere's plasmon needs ε₁ near −3.5 and a small ε₂.", "From 4.15 eV to 4.42 eV, ε₁ is negative for one polarisation and positive for another, and that is the widest of several such stretches. But to count as hyperbolic it has to be larger in size than ε₂ in both, and no such range is 0.05 eV wide. Within that stretch it comes nearest at 4.28 eV, where ε is −0.61 + 9.2i across c and 1.8 + 12i along c."]}, "run_times": {"this_property": ["r²SCAN single point with independent-particle optics (10 atoms, 294 k-points, 147-point k-mesh for the optics, 166 bands, k·p interpolation between the k-points): 2.3 min on 4 vCPUs (AMD EPYC)."]}}